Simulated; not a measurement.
{"title": "The residual resistivity of TiN (rock salt) with O on sites of N, 12.0 for each 100 of all its sites, which is 24% of its N sites", "composition, at.%": {"Ti": 50.0, "N": 38.0, "O": 12.0}, "the perfect crystal": "TiN (rock salt), Fm-3m (225)", "series": ["The residual resistivity of TiN (rock salt) with O on sites of N", "The residual resistivity of TiN (rock salt) with defects, about 12 for each 100 of all the crystal's sites", "The residual resistivity of nitrides with O on sites of N, about 12 for each 100 of all the crystal's sites"], "method": "The Kubo–Greenwood formula, summed by our own script on the levels and velocities of plane-wave PAW DFT in VASP 6.6.1, in r²SCAN, PBEsol and LDA, all on structures that PBEsol relaxed at 520 eV on 2×2×2 k-points. Each method has one self-consistent run on each cell, on 8 other inequivalent k-points, at 400 eV, with a Gaussian smearing of 0.1 eV and the PBE PAW datasets N, O and Ti_pv. The runs have no spin, and no moments were tried. A periodic cell conducts perfectly by itself, so each one's conductivity, as a mean over directions, was summed with an added scattering rate η of 0.1 to 0.5 eV (a Lorentzian's half width), and fitted to 1/(ρ + aη) + cη. The result is the cells' mean ρ, and the extrapolation is our own. The atoms are at rest, so it leaves out phonons, as well as grain boundaries, surfaces, spin–orbit coupling and localisation beyond the cell.", "structures found by": "Three supercells of different shapes each had 104 Ti and 104 N sites. In each, 25 random N atoms were replaced by O. Each cell was shaken and relaxed on the learned potential PET-MAD, and PBEsol then relaxed its atoms and its cell. The disorder is frozen in, and wasn't annealed. We didn't calculate whether the crystal would hold so much, or would hold it in this form, so a real film may instead have other defects, clusters or a second phase.", "our tests": "We compared about 680 of our results with about 3 defects for each 100 sites, in PBEsol, with the dilute limit by another method and program, which they needn't match exactly. In hosts with ample carriers, about 530 defects with no spin gave a median of 0.99 times that limit, with four fifths between 0.78 and 1.22 times, and all between 0.3 and 2.5. Another 70 weak scatterers, whose limit is under 5 µΩ·cm, gave 0.8 to 2.3 times, and 34 that were run with spin 0.2 to 1.9. In semimetals and other hosts with few carriers, 46 gave 0.1 to 3.3 times. That leaves out the cases that we call unresolved and ten whose guests lay in another place, and no larger amount was compared. The functionals share these errors, so their spread is no bound on them.", "lab check": "This method narrowly passed its lab check on crystals. r²SCAN (or PBEsol, for three with moments) was off by a factor of 1.32 on average, where our limit for passing is 1.35, against the measured residual resistivities of 21 crystals with 2 to 26% of vacancies or solutes. It gave 0.6 to 1.3 times the measured value, but 3.5 times for one nitride whose perfect crystal is unstable. It put in the right order all ten pairs that differ only in amount, and whose measured values differ by over 20%. None had interstitials or exchanged atoms, and none was of NiAl, TiN, Ru, Mo, Rh or Ir.", "results": {"r²SCAN": {"the residual resistivity, in µΩ·cm": 36.6, "the same from each cell alone, µΩ·cm": [35.6, 38.6, 35.5], "the same from η of 0.2 to 0.6 eV, µΩ·cm": 39.5, "the same for the perfect crystal, which should give zero, µΩ·cm": 0.2, "states at the Fermi level, per eV and atom": 0.43, "the perfect crystal's states there": 0.41}, "PBEsol": {"the residual resistivity, in µΩ·cm": 35.0, "the same from each cell alone, µΩ·cm": [34.1, 37.0, 33.9], "the same from η of 0.2 to 0.6 eV, µΩ·cm": 37.7, "the same for the perfect crystal, which should give zero, µΩ·cm": 0.2, "states at the Fermi level, per eV and atom": 0.44, "the perfect crystal's states there": 0.42}, "LDA": {"the residual resistivity, in µΩ·cm": 34.8, "the same from each cell alone, µΩ·cm": [34.0, 36.8, 33.6], "the same from η of 0.2 to 0.6 eV, µΩ·cm": 37.5, "the same for the perfect crystal, which should give zero, µΩ·cm": 0.2, "states at the Fermi level, per eV and atom": 0.45, "the perfect crystal's states there": 0.42}}, "the methods' range, as % of their mean": 5, "the resistivity over the number of defects for each 100 of all the sites, µΩ·cm": {"r²SCAN": 3.0, "PBEsol": 2.9, "LDA": 2.9}, "each element's rough share of the states at the Fermi level within the atoms' spheres, in r²SCAN, %": {"Ti": 90, "N": 7, "O": 3}, "the relaxed cells, in PBEsol": {"density, g/cm³": 5.5, "the perfect crystal's density, g/cm³": 5.51, "swelling over the perfect crystal with as many sites, % by volume (unsure by 0.5 points or more)": 0.9, "the largest principal strain of any cell against the perfect crystal, at equal volumes, % (unsure by up to 2 points)": 0.1, "rms move of the atoms from their sites, Å": 0.07, "shortest and typical distance from an atom of the first element to the nearest of the second, Å": {"O–O": [2.88, 2.92], "O–N": [2.91, 2.94], "O–Ti": [2.08, 2.12], "N–N": [2.94, 2.96], "N–Ti": [1.98, 2.04], "Ti–Ti": [2.75, 2.86]}}, "the first cell": {"vectors, Å": [[6.341, -8.44, 6.34], [-10.555, -6.327, -0.009], [4.219, -6.337, -10.568]], "atoms, Å": [["N", -2.08, -16.85, -4.28], ["N", -2.1, -8.45, -8.49], ["N", 6.34, -14.79, -2.13], ["N", 2.11, -10.54, -6.34], ["N", 4.21, -8.44, -6.33], ["N", -4.21, -12.67, -6.33], ["N", 2.1, -12.69, -4.21], ["N", 4.23, -10.55, -4.24], ["N", -4.23, -14.78, -4.22], ["N", 2.11, -14.77, -2.11], ["N", 4.23, -12.65, -2.12], ["N", -4.22, -8.44, -6.34], ["N", 4.23, -14.8, 0.01], ["N", 6.33, -12.63, -0.03], ["N", -2.09, -10.53, -6.37], ["N", 0.0, -8.45, -6.35], ["N", 2.12, -6.35, -6.31], ["N", -6.35, -10.54, -6.38], ["N", -2.08, -12.71, -4.21], ["N", -0.01, -10.52, -4.22], ["N", -4.23, -10.54, -4.23], ["N", 2.09, -10.54, -2.14], ["N", 4.23, -8.46, -2.1], ["N", -4.25, -12.65, -2.14], ["N", -0.02, -14.78, -0.01], ["N", 2.13, -12.65, 0.02], ["N", -4.21, -14.77, -0.02], ["N", -4.2, -6.35, -4.24], ["N", -2.13, -14.78, 2.1], ["N", -0.01, -6.37, -4.22], ["N", 2.13, -4.21, -4.22], ["N", -6.34, -8.45, -4.2], ["N", -2.09, -10.52, -2.13], ["N", 2.12, -6.35, -2.14], ["N", -2.09, -12.66, -0.02], ["N", 0.0, -10.55, 0.0], ["N", 2.12, -8.46, 0.02], ["N", 4.21, -6.31, 0.0], ["N", -4.22, -10.56, -0.01], ["N", 0.01, -12.66, 2.12], ["N", 4.22, -8.43, 2.1], ["N", -4.21, -12.65, 2.11], ["N", -6.33, -6.32, -2.13], ["N", 2.11, -12.65, 4.18], ["N", 4.24, -10.57, 4.26], ["N", -4.22, -14.75, 4.23], ["N", -4.24, -8.44, -2.13], ["N", -2.1, -6.34, -2.12], ["N", -8.45, -8.45, -2.12], ["N", -2.13, -8.43, 0.02], ["N", 0.01, -6.34, -0.01], ["N", 2.11, -4.24, -0.02], ["N", -6.33, -8.42, -0.02], ["N", -2.12, -10.54, 2.11], ["N", 0.02, -8.45, 2.12], ["N", 2.1, -6.32, 2.11], ["N", -6.32, -10.55, 2.12], ["N", -2.1, -12.67, 4.22], ["N", 0.02, -10.55, 4.22], ["N", 2.12, -8.44, 4.22], ["N", 4.23, -6.34, 4.22], ["N", 0.0, -16.88, -6.37], ["N", -6.33, -4.25, 0.01], ["N", 0.0, -19.0, -4.21], ["N", -2.12, -4.24, 0.02], ["N", 0.02, -2.1, 0.0], ["N", -2.1, -6.32, 2.1], ["N", 0.01, -4.22, 2.13], ["N", -4.23, -14.77, -8.47], ["N", 2.13, -14.77, -6.36], ["N", 4.22, -12.67, -6.34], ["N", 6.34, -10.56, -6.35], ["N", 2.08, -16.85, -4.23], ["N", 4.24, -14.78, -4.24], ["N", 6.35, -12.66, -4.2], ["N", 2.11, -8.45, -8.5], ["N", 4.2, -6.33, -8.47], ["N", -4.22, -10.57, -8.47], ["N", -0.01, -12.68, -6.34], ["O", 8.45, -12.63, -2.11], ["O", -0.02, -16.88, -2.14], ["O", -0.02, -14.77, -4.2], ["O", 6.34, -10.57, -2.1], ["O", -2.1, -14.76, -2.11], ["O", -2.08, -16.89, -0.09], ["O", 2.12, -8.43, -4.21], ["O", 4.2, -6.33, -4.22], ["O", 0.0, -12.7, -2.16], ["O", 4.23, -10.59, 0.05], ["O", 4.26, -12.6, 2.11], ["O", 6.34, -10.6, 2.13], ["O", -2.09, -8.43, -4.2], ["O", 0.01, -8.45, -2.15], ["O", -6.33, -10.59, -2.15], ["O", 2.15, -10.57, 2.09], ["O", -0.03, -4.2, -2.16], ["O", 6.34, -16.88, -4.2], ["O", 8.43, -14.76, -4.22], ["O", -4.24, -6.33, 0.07], ["O", -8.44, -6.32, -0.01], ["O", -4.26, -8.4, 2.12], ["O", -2.09, -14.74, -6.39], ["O", -2.07, -12.69, -8.45], ["O", -0.03, -10.57, -8.48], ["Ti", 6.34, -12.68, -6.32], ["Ti", 2.12, -18.9, -4.25], ["Ti", 4.15, -16.92, -4.25], ["Ti", 6.24, -14.7, -4.26], ["Ti", 8.45, -12.56, -4.29], ["Ti", 0.11, -12.66, -8.32], ["Ti", 2.17, -10.55, -8.46], ["Ti", 4.25, -8.43, -8.48], ["Ti", -2.11, -16.94, -6.33], ["Ti", 0.1, -14.78, -6.33], ["Ti", 2.11, -12.66, -6.35], ["Ti", 4.21, -10.56, -6.34], ["Ti", 0.0, -16.95, -4.35], ["Ti", 2.2, -14.77, -4.23], ["Ti", 4.22, -12.64, -4.23], ["Ti", 6.38, -10.58, -4.3], ["Ti", 0.12, -19.05, -2.11], ["Ti", 2.16, -16.89, -2.13], ["Ti", 4.21, -14.78, -2.1], ["Ti", 6.26, -12.77, -2.1], ["Ti", -4.29, -12.67, -8.37], ["Ti", -2.23, -10.5, -8.47], ["Ti", 0.01, -8.35, -8.35], ["Ti", 2.12, -6.41, -8.38], ["Ti", -4.3, -14.77, -6.35], ["Ti", -2.1, -12.56, -6.27], ["Ti", 0.02, -10.58, -6.27], ["Ti", 2.13, -8.43, -6.42], ["Ti", 4.22, -6.33, -6.42], ["Ti", -2.22, -14.79, -4.24], ["Ti", 0.0, -12.58, -4.35], ["Ti", 2.09, -10.64, -4.21], ["Ti", 4.33, -8.52, -4.22], ["Ti", -2.12, -16.85, -2.25], ["Ti", 0.09, -14.81, -2.01], ["Ti", 2.19, -12.66, -2.09], ["Ti", 4.14, -10.53, -2.18], ["Ti", 0.08, -16.88, 0.04], ["Ti", 2.12, -14.76, -0.01], ["Ti", 4.22, -12.76, -0.07], ["Ti", 6.37, -10.52, 0.01], ["Ti", -4.22, -10.56, -6.34], ["Ti", -2.13, -8.44, -6.41], ["Ti", 0.01, -6.31, -6.33], ["Ti", 2.09, -4.3, -6.26], ["Ti", -4.15, -12.64, -4.25], ["Ti", -2.12, -10.64, -4.24], ["Ti", 0.02, -8.44, -4.35], ["Ti", 2.02, -6.26, -4.22], ["Ti", -4.3, -14.7, -2.11], ["Ti", -2.19, -12.57, -2.13], ["Ti", 0.0, -10.57, -2.12], ["Ti", 2.21, -8.43, -2.01], ["Ti", 4.21, -6.42, -2.04], ["Ti", -2.14, -14.71, 0.11], ["Ti", 0.03, -12.66, 0.04], ["Ti", 2.03, -10.56, -0.11], ["Ti", 4.25, -8.4, 0.01], ["Ti", -2.02, -16.89, 2.16], ["Ti", 0.01, -14.78, 2.08], ["Ti", 2.05, -12.74, 2.12], ["Ti", 4.24, -10.45, 2.24], ["Ti", -6.34, -10.49, -4.34], ["Ti", -4.32, -8.44, -4.22], ["Ti", -2.07, -6.3, -4.21], ["Ti", 0.07, -4.32, -4.32], ["Ti", -4.13, -10.56, -2.13], ["Ti", -2.19, -8.44, -2.01], ["Ti", 0.0, -6.33, -2.12], ["Ti", 2.1, -4.24, -2.14], ["Ti", -4.21, -12.67, -0.03], ["Ti", -2.09, -10.56, -0.01], ["Ti", 0.0, -8.45, 0.07], ["Ti", 2.09, -6.32, -0.03], ["Ti", -4.24, -14.69, 2.09], ["Ti", -2.09, -12.66, 2.1], ["Ti", -0.09, -10.55, 2.12], ["Ti", 2.12, -8.37, 2.1], ["Ti", 4.22, -6.34, 2.11], ["Ti", -2.12, -14.78, 4.12], ["Ti", 0.02, -12.66, 4.24], ["Ti", 2.14, -10.55, 4.23], ["Ti", 4.23, -8.46, 4.15], ["Ti", -6.34, -8.37, -2.07], ["Ti", -4.2, -6.31, -2.18], ["Ti", -2.2, -4.23, -2.04], ["Ti", -0.01, -2.01, -2.03], ["Ti", -6.34, -10.52, 0.06], ["Ti", -4.24, -8.53, -0.09], ["Ti", -2.02, -6.31, -0.04], ["Ti", -0.01, -4.23, 0.07], ["Ti", -4.19, -10.62, 2.12], ["Ti", -2.05, -8.42, 2.08], ["Ti", -0.02, -6.34, 2.12], ["Ti", 2.11, -4.22, 2.12], ["Ti", -4.21, -12.67, 4.25], ["Ti", -2.1, -10.55, 4.22], ["Ti", -0.01, -8.44, 4.2], ["Ti", -8.43, -8.54, -0.02], ["Ti", -6.34, -6.33, -0.08], ["Ti", -4.23, -4.22, -0.12], ["Ti", -2.04, -2.2, -0.03], ["Ti", 0.0, -21.09, -4.22], ["Ti", -6.44, -8.5, 1.99]]}, "run_times": ["relaxations with the learned potential PET-MAD, and not DFT, 4 runs (208 atoms): 30 to 33 s each on 4 vCPUs (AMD EPYC).", "PBEsol relaxation, in VASP, 4 runs (208 atoms): 1,105 to 3,761 s each on 32 vCPUs (AMD EPYC).", "single point with optical matrix elements, in VASP, with no result as it passed its time limit: 36,004 s on 32 vCPUs (Intel Xeon).", "r²SCAN single point with optical matrix elements, in VASP, 6 runs (208 atoms): 2,061 to 6,634 s each on 32 vCPUs (AMD EPYC, Intel Xeon).", "PBEsol single point with optical matrix elements, in VASP, 6 runs (208 atoms): 1,617 to 3,267 s each on 32 vCPUs (AMD EPYC).", "LDA single point with optical matrix elements, in VASP, 6 runs (208 atoms): 1,372 to 5,315 s each on 32 vCPUs (AMD EPYC, Intel Xeon)."]}